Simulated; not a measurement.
{"material": "amorphous Si₆₂B₂₆Li₁₂ oxide", "nominal_atomic_percent": {"B": 9.67, "Li": 4.46, "O": 62.83, "Si": 23.05}, "how_its_cells_were_made": "The learned potential PET-MAD-S 1.6 cooled 6 melts of about 100 atoms (starting temperature 4300 to 4500 K) at 120 K/ps, with its pressure corrected to DFT's, to 45% of their starting temperature, and then to 300 K in a few ps. VASP, in r²SCAN+rVV10 without spin, then relaxed each glass's atoms and volume at 0 K. Springs kept the hot anions from pairing. So fast a quench leaves more disorder than a real glass has, and the composition may really crystallise or unmix.", "cell": "Number 3 of 6. One cell's values scatter about the glass's.", "atoms_in_the_cell": {"B": 10, "Li": 4, "O": 63, "Si": 23}, "structure": {"method": "A learned potential's quench, last relaxed in r²SCAN+rVV10 by our DFT code.", "cubic_cell_side_angstrom": 10.868, "positions_angstrom": {"B": [[4.81, 4.01, 1.42], [0.36, 9.19, 2.98], [0.62, 2.21, 1.09], [7.42, 8.59, 2.34], [7.41, 5.89, 3.91], [0.92, 6.12, 2.05], [1.47, 1.59, 7.61], [6.4, 8.99, 7.63], [3.05, 7.31, 3.23], [8.95, 0.49, 5.81]], "Li": [[1.02, 7.95, 10.72], [10.6, 1.56, 8.98], [10.17, 7.46, 8.88], [0.95, 9.56, 8.13]], "O": [[0.66, 2.79, 7.72], [6.14, 3.65, 1.37], [0.61, 1.72, 2.35], [5.46, 8.24, 8.25], [4.17, 9.78, 0.42], [8.59, 8.21, 1.73], [0.2, 5.34, 2.94], [10.0, 8.65, 10.24], [9.0, 8.5, 5.82], [8.09, 10.74, 4.95], [3.57, 6.31, 4.12], [10.39, 6.46, 5.72], [6.39, 5.99, 9.14], [9.64, 4.22, 1.12], [8.96, 0.61, 9.56], [9.18, 10.56, 1.16], [8.66, 6.2, 7.69], [3.71, 6.42, 8.82], [4.09, 3.84, 0.28], [8.9, 5.92, 10.17], [3.27, 1.36, 10.54], [1.64, 5.41, 7.58], [5.67, 3.3, 7.32], [0.84, 10.34, 3.54], [0.09, 4.52, 9.55], [10.54, 1.8, 0.16], [8.44, 5.75, 3.01], [2.02, 6.8, 2.27], [7.1, 2.83, 5.1], [2.47, 8.35, 4.08], [7.69, 6.07, 5.25], [10.58, 8.26, 3.74], [2.57, 3.57, 9.18], [9.5, 1.67, 5.49], [9.26, 3.39, 3.58], [7.31, 8.57, 3.72], [1.03, 0.51, 8.21], [2.65, 1.74, 6.93], [9.19, 4.15, 6.11], [4.1, 7.91, 2.4], [4.79, 1.51, 5.51], [1.59, 3.08, 0.7], [7.32, 1.46, 7.76], [4.8, 4.15, 5.06], [5.04, 7.4, 10.82], [6.03, 2.34, 9.85], [0.79, 8.86, 6.06], [5.37, 1.14, 1.21], [7.22, 9.75, 8.44], [0.3, 9.02, 1.61], [2.35, 1.41, 4.4], [1.31, 7.72, 8.81], [6.14, 5.83, 3.49], [4.19, 4.4, 2.53], [3.14, 10.21, 5.86], [7.91, 1.91, 0.77], [6.36, 8.96, 1.58], [7.85, 3.88, 8.78], [6.5, 8.99, 6.26], [2.91, 0.44, 2.09], [9.25, 10.82, 7.06], [2.93, 7.66, 6.68], [0.38, 6.22, 0.71]], "Si": [[6.36, 2.25, 0.57], [3.94, 0.44, 0.84], [1.24, 4.12, 8.45], [4.87, 8.48, 1.15], [6.68, 2.78, 8.45], [8.16, 0.17, 8.23], [10.22, 5.19, 10.82], [5.13, 7.03, 9.26], [3.26, 0.96, 5.67], [8.72, 3.01, 5.05], [7.68, 9.17, 5.16], [9.6, 4.68, 2.69], [2.37, 6.84, 7.98], [9.0, 5.74, 6.16], [7.9, 5.49, 8.97], [9.12, 1.0, 0.27], [2.89, 2.94, 10.6], [2.41, 8.76, 5.62], [5.59, 2.92, 5.73], [4.67, 5.21, 3.85], [10.46, 8.04, 5.32], [1.7, 0.76, 3.09], [9.68, 9.03, 0.86]]}}, "density": {"method": "The volume that VASP's r²SCAN+rVV10 gave after the learned potential's quench.", "known_error": "It was 4% from the measured density (root mean square) in 45 oxide glasses and dense films.", "g_per_cm3": 2.32}, "thermal_conductivity": {"method": "Calculated by the harmonic theory of Allen and Feldman, in r²SCAN+rVV10 without spin, by our plane-wave PAW DFT code. That relaxed the cell's atoms again at its volume, to 0.003 eV/Å, and found its force constants by perturbation theory, at 500 eV and Γ. They were interpolated to 4×4×4 wavevectors, with the long-ranged forces of the Born charges. A mode's diffusivity sums its couplings to the others by the heat flux, and we gave that sum's delta function a Gaussian's standard deviation of 1.6 meV, which is four spacings of the lower half of the modes. The modes have Bose–Einstein statistics, and the structure is frozen at every temperature. Anharmonicity, the long free paths of sound waves, any electrons' heat and a film's interfaces are left out.", "known_error": "It usually reads low, and it failed its check on films. For about 55 bulk oxide glasses at room temperature, it gave a median 0.8 of the measured value, and 0.65 to 1.1 for eight in ten. About a quarter of those were measured as diffusivities, which we multiplied by our own heat capacities. For 19 oxide and nitride films the median was 0.8 too, but that range was 0.5 to 1.6, and it predicted the changes between one laboratory's films no better than assuming none. In–Zn and In–Ga–Zn oxides read 0.45 to 0.75, and no oxide of Hf or Zr could be checked. Other temperatures are nearly unchecked, and the cold values can be much lower still, as Si₃N₄'s was at 100 K.", "at_300_k_w_per_m_k": 0.952, "along_x_y_and_z_at_300_k_w_per_m_k": [0.992, 0.863, 1.0], "by_temperature_w_per_m_k": {"100 K": 0.468, "150 K": 0.652, "200 K": 0.783, "250 K": 0.879, "300 K": 0.952, "400 K": 1.05, "500 K": 1.12, "600 K": 1.17}}, "dielectric_response": {"method": "Perturbation theory in r²SCAN+rVV10 by our DFT code, on a shifted 2×2×2 mesh, with the ions' part from the harmonic modes at Γ. One soft mode can dominate that part in a cell.", "known_error": "These weren't themselves checked against measurements. In 356 oxide cells both constants were a median 2% above those of a method in VASP, whose static constant erred by about 25% against measured oxides. That one was 1.6 to 1.8 times too high for five of nine films with much La or Zr, and only 0.4 to 0.6 of the four highest measured constants, those of Nb₂O₅, SrTa₂O₆, LaLuO₃ and a bismuth borate.", "electronic_dielectric_constant": 2.28, "static_dielectric_constant": 4.46, "mean_born_charges_e": {"B": 2.28, "Li": 1.06, "O": -1.62, "Si": 3.26}}, "run_times": ["r²SCAN+rVV10 relaxation, perturbation theory with a field and Allen–Feldman sums in our DFT code (100 atoms): 425 s on 16 vCPUs (AMD EPYC)."]}